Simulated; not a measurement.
{"formula": "Cs3BeF5", "space_group": "I4/mcm", "property": "Bader charges", "method": {"name": "r²SCAN, with Bader's analysis of the density", "program": "our DFT code", "known_error": "In our tests on over 100 crystals, our DFT code's and VASP's mean charges of an element differed by 0.01 e in the median, and by about 0.3 e at most, in perchlorates, where our DFT code's match a calculation with all the electrons."}, "notes": ["A Bader charge is not an oxidation state: in a salt it's usually smaller, and in an alloy it also counts how the atoms share the space.", "Our own script averages the atoms' charges, and gives any maximum of the density on a bond between two like atoms of a non-metal or metalloid to those atoms.", "The remaining notes are on the crystal's structure and ground state.", "The gap of a halide in r²SCAN is typically 25 to 35% too narrow, by our tests."], "values": {"mean_charges_e": {"Cs": 0.91, "Be": 1.78, "F": -0.9}, "mean_basin_volumes_Å3": {"Cs": 33.5, "Be": 1.3, "F": 16.5}}, "structure": {"cell": {"a": 7.917, "c": 11.77}, "sites": [["Cs", "4a", 0, 0, 0.25], ["Cs", "8h", 0.1804, 0.6804, 0], ["Be", "4b", 0, 0.5, 0.25], ["F", "4c", 0, 0, 0], ["F", "16l", 0.1135, 0.6135, 0.3272]], "relaxed_in": "r²SCAN", "starting_structure": "a calculated one from the Alexandria database"}, "ground_state": {"method": "r²SCAN", "program": "our DFT code", "energy_above_hull_meV_per_atom": 0, "magnetic_order": "none"}, "run_times": {"this_property": ["Our DFT code, r²SCAN single point with Bader charges (18 atoms, 5×5×5 k-mesh): 28 s on 4 vCPUs (Intel Xeon)."]}}